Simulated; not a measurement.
{"formula": "NpTe", "space_group": "Fm-3m", "property": "relaxed structure and formation energy", "method": {"name": "r²SCAN+rVV10", "program": "dft", "known_error": "On compounds of Pa to Cm in our tests, with or without rVV10, it missed over 50 measured formation enthalpies by 0.07 to 0.08 eV per atom and 147 volumes by 2.2% on average."}, "notes": ["A learned potential took the relaxation's first steps, and DFT finished it. No distortion of lower symmetry was looked for, except any that an order of spins or orbitals brings, so the crystal may be unstable against one.", "The values with spin–orbit coupling rest on a further run, with no atom moved and the spins started along c. All the others leave it out. With Pa to Cm we haven't tested the coupling's effect on the formation energy against measurement, and it can differ much between functionals and between programs.", "The hull is built from a list of measured and predicted phases of these elements, in the same method. Most of those were relaxed by a learned potential and then loosely by DFT, which in a few left the potential's cell as it was.", "In our tests the cohesive energies of Th to Cm missed by up to 1 eV per atom.", "The states at the Fermi level are averaged over about 0.1 eV.", "The formation energy is relative to α-Np and trigonal Te.", "A partly filled 5f shell has several states in r²SCAN, and a calculation can end in one that is up to 0.1 eV per atom above the lowest, with another gap and another ranking of the magnetic orders. In our tests, r²SCAN's volumes for metals with moments on uranium, plutonium or americium ran from 6% too small to 15% too large.", "The moments on neptunium are the spins alone, without the orbital moment, which opposes the spin and is usually as large or larger. The real moments on neptunium, and their order, may be quite different, and in many such metals they vanish.", "Neptunium has no stable isotope, so this crystal is radioactive.", "DFT can miss strong correlation in the 5f bands of neptunium, so the real states at the Fermi level may be quite different.", "r²SCAN+rVV10 can give a metal moments that are too large, or that the real one lacks, and can choose the wrong order."], "caution": "Some of these results are doubtful; see the notes after them.", "structure": {"cell": {"a": 6.271}, "sites": [["Np", "4a", 0, 0, 0], ["Te", "4b", 0.5, 0.5, 0.5]], "relaxed_in": "r²SCAN+rVV10", "before_relaxation": {"source": "a calculated one from the Materials Project", "space_group": "Fm-3m", "cell": {"a": 6.278}, "sites": [["Np", "4a", 0, 0, 0], ["Te", "4b", 0.5, 0.5, 0.5]]}}, "values": {"formation_energy_eV_per_atom": -1.25, "energy_above_hull_meV_per_atom": 0, "cohesive_energy_eV_per_atom": 4.96, "band_gap_eV": 0.0, "states_at_fermi_level_per_eV_per_atom": 0.8, "unenhanced_sommerfeld_coefficient_mJ_per_K2_per_mol_of_atoms": 1.88, "density_g_per_cm3": 9.82, "volume_Å3_per_atom": 30.83, "magnetic_order": "antiferromagnetic", "kind_of_order_is_decided_in_this_method": false, "net_moment_μB_per_formula_unit": 0.0, "formation_energy_with_spin_orbit_eV_per_atom": -1.14, "band_gap_with_spin_orbit_eV": 0.0, "states_at_fermi_level_with_spin_orbit_per_eV_per_atom": 0.73, "dimensions_of_bonding": 3, "is_polar": false, "nearest_neighbours_Å": {"Np–Te": 3.14}, "neighbours": {"Np": "6 Te at 3.14 Å [NpTe₆ octahedron]", "Te": "6 Np at 3.14 Å"}, "lowest_mixture_of_other_formulas": [{"formula": "Np5Te6", "space_group": "C2/m", "share_of_atoms": 0.917, "formation_energy_eV_per_atom": -1.298, "structure_is_from": "Alexandria"}, {"formula": "Np", "share_of_atoms": 0.083}], "energy_above_that_mixture_meV_per_atom": -60}, "measured": ["The measured Néel temperature is 41 K, by susceptibility and Mössbauer spectroscopy (quoted by Griveau et al., Acta Physica Polonica B, 2003)."], "notes_on_the_results": {"notes": ["Through its 6 Te, Np shares edges with 12 Np, and corners with 6 Np (Np–Te–Np 180°).", "Another structure of this formula, one from the Materials Project in space group Pm-3m, lies 27 meV per atom above the crystal.", "The relaxed crystal is itself among the listed phases, one from the Materials Project, and the Materials Project or the COD lists a sample in its space group.", "In its magnetic order, a distortion strains the crystal by up to 1.8%, which is averaged out in the structure that is given.", "Its orders lie further apart than couplings of spins could put them, mostly by their fillings of the 5f orbitals, so the order is in doubt."]}, "run_times": {"relaxation_and_ground_state": ["r²SCAN+rVV10 single point, 16 runs (spin-polarised): from 8 s (2 atoms, 7×7×7 k-mesh, light settings) to 61 s (4 atoms, 864 k-points, light settings) on 4 vCPUs (AMD EPYC), summing to 5.7 min.", "r²SCAN+rVV10 single point (8 atoms, 432 k-points, spin-polarised, light settings): 19 s on 16 vCPUs (AMD EPYC).", "r²SCAN+rVV10 relaxation (2 atoms, 12×12×12 k-mesh, spin-polarised, 5 steps): 51 s on 4 vCPUs (AMD EPYC).", "r²SCAN+rVV10 relaxation, 10 runs (spin-polarised): from 23 s (2 atoms, 15×15×15 k-mesh, 4 steps) to 3.6 min (4 atoms, 1,792 k-points, 5 steps) on 16 vCPUs (AMD EPYC), summing to 14 min.", "r²SCAN+rVV10 single point with band energies (4 atoms, 2,025 k-points, bands at 180 k-points, spin-polarised): 37 s on 16 vCPUs (AMD EPYC).", "r²SCAN+rVV10 single point with density of states (4 atoms, 1,323 k-points, spin-polarised): 27 s on 16 vCPUs (AMD EPYC).", "r²SCAN+rVV10+SOC single point with density of states (4 atoms, 1,323 k-points): 10 min on 16 vCPUs (AMD EPYC).", "Together these used 7.3 vCPU-hours."]}}